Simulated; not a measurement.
{"subject": "Segregation of Ni to the coincidence interface of Ru(0001) with β-Si3N4(0001)", "series": ["Guests at the coincidence interface of Ru(0001) with β-Si3N4(0001), in which the guest changes", "Ni at the interfaces of Ru (hcp), in which the other material or the faces that meet changes"], "method": "Plane-wave PAW r²SCAN, at a cutoff of 510 eV, with no spin–orbit coupling, zero-point energy or entropy. The periodic cell has 318 sites and one guest for every 1.58 nm² of the interface, 13.5 Å from its images. Its size is fixed, and its second interface, whose atoms are held, is 12.5 Å away across the Ru. The learned potential PET-MAD proposed forms at the interface from 33 starts. r²SCAN relaxed 7 of those forms, mostly the likeliest to be lowest. The perfect crystal, in a cell of 96 sites, was searched likewise. The starts had the guest both on sites and in holes, and an atom that it replaces goes to the perfect crystal. A guest beside a vacancy wasn't tried, and a large one may lie lower there. Nor was it tried on the sites of the Si3N4 or inside that, where it may lie lower. Relaxations ran to 0.015 eV/Å, looser than the program's default, on 2 k-points with a Gaussian smearing of 0.25 eV. Each energy is a single point on 16 k-points, at a smearing of 0.15 eV, with a search for lower electronic states, extrapolated to no smearing. In those the program solves a few k-points and interpolates to the rest, which isn't its default, and the search's trials take a coarser mesh. The other cells' meshes are about as dense. The other methods are such single points on r²SCAN's lowest structures, scaled to their own volume of Ru: PBEsol (480 eV, lengths × 0.9954) and RPBE (480 eV, lengths × 1.0116). Neighbours are an element's atoms up to 1.25 times as far as its nearest. A segregation energy is a form's energy less that of the guest's lowest form in the perfect crystal, so a negative one means that the interface binds it. Whether the guest would dissolve or precipitate isn't tested.", "known_errors": "In our tests on 6 cases at interfaces, twice the area moved the lowest segregation energy by 0.04 eV on average (8% of the mean size, and at most 0.11 eV), and the change in the work of separation by 0.07 eV on average (8% of the mean size, and at most 0.18 eV). Harder searches on other potentials found a form over 0.05 eV lower, in the bulk or at the interface, in none of 20 random cases, and on the faces in 4 of 20. None of those tests had a compound wire or SiO2. ", "lab_check": "Too few measurements could be compared to pass or fail our segregation energies at interfaces. Against the only one, a loosely measured enthalpy at Al's interface with Al₂O₃, r²SCAN bound the guest too weakly, by 57% of the measured size.", "clean_interface": {"method": "r²SCAN", "surface_cells_of_wire_and_partner": [25, 3], "angle_between_their_shortest_lattice_vectors_deg": 30.0, "wire_strain_percent": 0, "partner_principal_strains_percent": [2.6, 2.6], "wire_thickness_A": 12.5, "partner_thickness_A": 12.0, "wire_atoms_in_a_full_layer": 25, "wire_atoms_added_at_the_interface": 0, "wires_outer_layers": [{"atoms": 25, "spacing_from_the_partners_first_layer_A": 2.01}], "pairs_across_the_interface": {"Ru-N": {"shortest_A": 2.09, "within_2.6_A": {"pairs_per_nm2": 11.4, "mean_A": 2.26}}, "Ru-Si": {"shortest_A": 2.3, "within_3.08_A": {"pairs_per_nm2": 17.1, "mean_A": 2.69}}}, "work_of_separation_J_m2": 2.63, "work_of_parting_one_layer_within_the_wire_J_m2": 5.14, "found_by": "learned potentials' searches over translations and the number of the wire's atoms, with the lowest forms relaxed in r²SCAN. The orientation and termination were chosen, and the interface was kept sharp."}, "in_the_perfect_crystal": [{"form": "in place of Ru", "r²SCAN": {"site_without_the_guest": {"neighbours": "12 Ru at a mean 2.67 Å", "Voronoi_volume_A3": 13.5}, "guest_to_neighbours_A": {"Ru": [2.63, 2.63, 2.63, 2.63, 2.63, 2.63, 2.69, 2.69, 2.69, 2.69, 2.69, 2.7]}, "guest_Voronoi_volume_A3": 13.3, "largest_move_of_the_host_A": 0.02, "guest_Bader_charge_e": 0.02, "guest_Hirshfeld_moment_muB": 0.0}, "PBEsol": {"guest_Hirshfeld_moment_muB": 0.0}, "RPBE": {"guest_Hirshfeld_moment_muB": 0.0}}], "at_the_interface": [{"form": "in place of Ru, 1.2 Å from the plane", "such_places_per_nm2": 1.89, "r²SCAN": {"site_without_the_guest": {"neighbours": "1 Si at a mean 2.30 Å, 9 Ru at a mean 2.63 Å and 5 N at a mean 3.41 Å", "Voronoi_volume_A3": 13.3}, "guest_to_neighbours_A": {"Si": [2.18], "Ru": [2.51, 2.51, 2.57, 2.59, 2.6, 2.62, 2.67, 2.67, 2.86], "N": [3.01, 3.21, 3.24, 3.55]}, "guest_Voronoi_volume_A3": 12.9, "largest_move_of_the_host_A": 0.06, "guest_Bader_charge_e": -0.36, "guest_Hirshfeld_moment_muB": 0.0, "segregation_energy_eV": -0.92}, "PBEsol": {"guest_Hirshfeld_moment_muB": 0.0}, "RPBE": {"guest_Hirshfeld_moment_muB": 0.0}}, {"form": "in place of Ru, 1.0 Å from the plane (the roomiest site)", "such_places_per_nm2": 1.89, "r²SCAN": {"site_without_the_guest": {"neighbours": "9 Ru at a mean 2.66 Å, 4 N at a mean 3.35 Å and 2 Si at a mean 3.29 Å", "Voronoi_volume_A3": 15.1}, "guest_to_neighbours_A": {"Ru": [2.54, 2.54, 2.57, 2.57, 2.65, 2.65, 2.65, 2.73, 2.76], "Si": [3.01, 3.58], "N": [3.06, 3.15, 3.68, 3.7, 3.83]}, "guest_Voronoi_volume_A3": 14.8, "largest_move_of_the_host_A": 0.05, "guest_Bader_charge_e": 0.07, "guest_Hirshfeld_moment_muB": 0.0, "segregation_energy_eV": -0.57}}, {"form": "in place of Ru, 1.0 Å from the plane", "such_places_per_nm2": 0.63, "r²SCAN": {"site_without_the_guest": {"neighbours": "9 Ru at a mean 2.62 Å and 4 N at a mean 3.22 Å", "Voronoi_volume_A3": 15.0}, "guest_to_neighbours_A": {"Ru": [2.52, 2.52, 2.52, 2.57, 2.58, 2.58, 2.69, 2.7, 2.7], "N": [3.22, 3.22, 3.22, 3.35]}, "guest_Voronoi_volume_A3": 14.8, "largest_move_of_the_host_A": 0.05, "guest_Bader_charge_e": 0.07, "guest_Hirshfeld_moment_muB": 0.0, "segregation_energy_eV": -0.51}}, {"form": "in place of Ru, 1.1 Å from the plane", "such_places_per_nm2": 1.89, "r²SCAN": {"site_without_the_guest": {"neighbours": "1 N at a mean 2.23 Å, 1 Si at a mean 2.38 Å and 9 Ru at a mean 2.69 Å", "Voronoi_volume_A3": 13.0}, "guest_to_neighbours_A": {"N": [2.11], "Si": [2.28], "Ru": [2.52, 2.61, 2.64, 2.65, 2.66, 2.75, 2.76, 2.77, 2.8]}, "guest_Voronoi_volume_A3": 12.6, "largest_move_of_the_host_A": 0.09, "guest_Bader_charge_e": 0.05, "guest_Hirshfeld_moment_muB": 0.0, "segregation_energy_eV": -0.49}}, {"form": "in place of Ru, 1.0 Å from the plane", "such_places_per_nm2": 1.89, "r²SCAN": {"site_without_the_guest": {"neighbours": "1 N at a mean 2.49 Å, 9 Ru at a mean 2.68 Å and 1 Si at a mean 2.62 Å", "Voronoi_volume_A3": 14.9}, "guest_to_neighbours_A": {"Ru": [2.54, 2.56, 2.57, 2.58, 2.6, 2.7, 2.71, 2.74, 2.77], "Si": [2.62], "N": [2.76, 3.37]}, "guest_Voronoi_volume_A3": 14.8, "largest_move_of_the_host_A": 0.18, "guest_Bader_charge_e": 0.05, "guest_Hirshfeld_moment_muB": 0.0, "segregation_energy_eV": -0.4}}, {"form": "in place of Ru, 1.0 Å from the plane (the tightest site)", "such_places_per_nm2": 1.89, "r²SCAN": {"site_without_the_guest": {"neighbours": "1 N at a mean 2.09 Å, 1 Si at a mean 2.44 Å and 9 Ru at a mean 2.68 Å", "Voronoi_volume_A3": 12.8}, "guest_to_neighbours_A": {"N": [1.98], "Si": [2.31], "Ru": [2.54, 2.58, 2.58, 2.64, 2.66, 2.71, 2.74, 2.8, 2.88]}, "guest_Voronoi_volume_A3": 12.4, "largest_move_of_the_host_A": 0.11, "guest_Bader_charge_e": 0.12, "guest_Hirshfeld_moment_muB": 0.0, "segregation_energy_eV": -0.39}}], "lowest_form": {"segregation_energy_eV": {"r²SCAN": -0.92, "PBEsol": -0.98, "RPBE": -0.8}, "agreement": "The methods agree on the sign. In r²SCAN, PBEsol and RPBE the interface binds the guest. They span 0.18 eV, or 18% of the largest."}, "cohesion": {"method": "The cell is parted between its two materials by 13 Å of vacuum, with a dipole correction, and relaxed. The change in the work of separation is the guest's energy on the faces less that in its lowest form at the interface (Rice and Wang's measure), so a positive one strengthens it and a negative one embrittles it. This is ideal brittle parting, with no plasticity, and it matters only as far as the guest gathers there. r²SCAN relaxed 4 of the potential's forms on the faces. The two materials stay joined at the cell's second interface.", "lab_check": "This sort missed its lab check, of the sign of a guest's effect on adhesion. With the guest in the lowest form that counted on either face, r²SCAN (in some cases r²SCAN+rVV10) had the right sign in 12 of 13 cases where it lowers a measured adhesion, and in 6 of 11 where it raises one (3 of 11 before we found values on oxides' faces unsound, and stopped counting them). With the guest kept on the wire's face those were 9 of 13 and 9 of 11. Most of the measurements are loose, and a bare face can be far more reactive than a real one.", "doubts": ["Some of these results are doubtful; see the notes after them."], "with_the_guest_on_the_face_of_the_wire": {"form": "in place of Ru, in the outermost plane of the face of Ru", "r²SCAN": {"site_without_the_guest": {"neighbours": "9 Ru at a mean 2.66 Å"}, "guest_to_neighbours_A": {"Ru": [2.56, 2.56, 2.56, 2.69, 2.69, 2.69, 2.69, 2.7, 2.7]}, "largest_move_of_the_host_A": 0.04, "guest_Bader_charge_e": -0.02, "guest_Hirshfeld_moment_muB": 0.0, "change_in_work_function_eV": -0.01, "segregation_energy_eV": -0.5}, "PBEsol": {"guest_Hirshfeld_moment_muB": 0.0}, "RPBE": {"guest_Hirshfeld_moment_muB": 0.0}, "change_in_work_of_separation_eV_per_guest": {"r²SCAN": 0.41, "PBEsol": 0.46, "RPBE": 0.29}, "at_this_coverage": {"r²SCAN": {"J_m2": 0.04, "percent_of_the_clean_work": 1.6}}, "agreement": "The methods agree on the sign. In r²SCAN, PBEsol and RPBE it raises the work of separation of the interface. They span 0.17 eV, or 37% of the largest."}, "with_the_guest_on_the_face_of_the_other_material": {"form": "added, 0.3 Å beyond the outermost plane of the face of Si3N4", "r²SCAN": {"guest_to_neighbours_A": {"N": [1.91, 1.95], "Si": [2.21]}, "largest_move_of_the_host_A": 0.4, "guest_Bader_charge_e": 0.59, "guest_Hirshfeld_moment_muB": 0.93, "change_in_work_function_eV": -0.15, "segregation_energy_eV": -0.03}, "PBEsol": {"guest_Hirshfeld_moment_muB": 0.62}, "RPBE": {"guest_Hirshfeld_moment_muB": 0.73}, "change_in_work_of_separation_eV_per_guest": {"r²SCAN": 0.89, "PBEsol": 1.35, "RPBE": 1.12}, "at_this_coverage": {"r²SCAN": {"J_m2": 0.09, "percent_of_the_clean_work": 3.4}}, "agreement": "The methods agree on the sign. In r²SCAN, PBEsol and RPBE it raises the work of this parting, which isn't the easiest. They span 0.46 eV, or 34% of the largest."}, "notes_on_the_results": {"doubts": ["So its faces are metastable, and the value of a guest that disturbs them is unsure by up to about 0.7 eV.", "The bare Si3N4 is rough and soft. "]}}, "structure": {"about": "The lowest form at the interface, relaxed in r²SCAN, in Å, from the guest outwards. The interface is normal to z.", "cell": [[13.522, 0.0, 0.0], [-6.761, 11.71, 0.0], [0.0, 0.0, 24.551]], "atoms": "Ni 0.00 0.00 0.00; Si -0.72 0.12 2.06; Ru -0.04 1.51 -2.00; Ru 1.32 -0.80 -1.97; Ru -1.42 -0.81 -1.99; Ru -1.45 2.15 0.06; Ru 1.30 -2.24 0.18; Ru 1.24 2.31 0.15; Ru -1.39 -2.27 0.19; Ru 2.67 -0.08 0.15; Ru -2.85 -0.11 0.21; N -1.84 -1.24 2.04; N -1.71 1.61 2.19; N 2.30 -1.00 2.05; N 0.20 0.11 3.54; Ru 2.64 1.53 -1.92; Ru -0.04 -3.10 -1.91; Ru -2.83 1.49 -1.94; N 0.64 3.10 2.07; Si 1.92 -0.07 3.47; Si -1.07 3.27 2.15; Ru -0.05 -0.03 -4.06; Si -3.49 1.28 2.17; Ru 1.25 3.81 -2.00; Si 3.02 -2.56 2.15; Ru 3.97 -0.81 -2.00; Ru 2.64 -3.16 -1.94; Ru -1.42 3.87 -1.93; Ru -2.74 -3.13 -1.89; Ru 0.02 4.57 0.19; N 2.66 1.53 3.41; Ru -4.15 -0.80 -1.90; Ru 0.06 -4.63 0.12; Ru 4.04 2.37 0.16; Si -2.36 -2.15 3.44; Ru -4.12 -2.38 0.10; Ru 4.14 -2.37 0.07; Si 1.64 2.97 3.48; Ru -4.25 2.37 0.13; Ru 1.30 2.30 -4.11; Ru 2.64 -0.02 -4.11; Ru -1.42 2.31 -4.08; Ru 1.30 -2.37 -4.09; Ru -1.42 -2.37 -4.06; Ru -2.78 -0.04 -4.06; Si -0.82 0.11 4.96; Ru 2.63 4.58 -0.04; Ru 5.28 0.01 -0.04; Si -1.25 -4.73 2.17; N 0.46 -4.90 2.16; Ru -2.78 -4.59 0.23; N -1.84 -1.33 4.92; Ru -2.82 4.64 0.12; N -4.09 0.43 3.56; Ru 2.67 -4.75 0.12; N -1.68 -3.78 3.56; N -1.86 1.54 4.94; N -4.18 2.85 2.16; Ru -5.53 -0.06 0.20; N 2.42 -0.94 4.92; N 2.57 -3.44 3.55; N -1.61 4.09 3.55; N 4.78 -2.29 2.20; N 0.63 2.97 4.93; N -4.10 -2.36 3.35; Si 4.41 1.70 3.48; Ru 4.00 3.86 -2.01; Ru 5.33 1.59 -2.01; Ru -1.41 -5.42 -1.94; Ru 1.30 -5.48 -1.94; N 5.02 2.49 2.07; Ru -4.13 3.87 -1.94; Si -1.13 3.16 4.96; Si 5.58 -0.68 2.12; Ru -5.51 1.53 -1.91; Ru 3.98 2.31 -4.10; Ru -0.07 4.65 -4.08; Si 1.56 -4.89 3.47; Ru 4.00 -2.39 -4.08; Ru -0.06 -4.69 -4.06; Ru -4.13 2.30 -4.06; N 2.65 4.38 3.59; N 5.12 0.12 3.59; Ru -4.12 -2.37 -4.11; Si -5.16 -0.97 3.46; Si -3.61 1.34 4.98; Si 3.14 -2.56 4.96; Si 3.11 5.18 2.12; N 0.17 0.09 6.40; Ru -0.07 1.54 -6.23; Ru 1.30 -0.82 -6.25; Ru -1.41 -0.81 -6.24; Ru 5.41 -3.20 -1.94; Si 1.93 -0.08 6.36; Ru 2.64 4.65 -4.07; Ru 5.35 -0.02 -4.07; Ru 2.65 -4.71 -4.06; Ru -2.76 4.65 -4.06; Ru -2.76 -4.69 -4.06; Ru -5.46 -0.03 -4.06; Si -1.14 -4.65 4.98; Ru 2.64 1.53 -6.24; N 0.61 -4.85 4.95; Ru -2.76 1.54 -6.21; Ru -0.06 -3.16 -6.22; Si -4.75 3.79 3.47; Ru 6.71 -0.82 -1.99; N 2.65 1.53 6.36; Si -2.35 5.69 3.47; Ru 4.00 -5.51 -1.93; Si -2.35 -2.18 6.37; Ru -5.43 4.71 0.12; Si 1.61 2.96 6.37; N -4.32 2.96 4.96; Ru 6.81 -2.38 0.22; Ru 5.36 -4.86 0.14; Ru -6.92 2.29 0.17; Si 5.95 -3.66 2.17; N 4.90 -2.38 4.95; N 4.96 -5.06 2.17; N 4.92 2.57 4.93; Ru 3.99 -0.82 -6.23; Ru 2.65 -3.13 -6.23; Ru -1.40 3.86 -6.23; Ru 1.28 3.87 -6.25; Ru -2.75 -3.16 -6.23; Ru -4.12 -0.80 -6.23; Si 5.63 -0.76 4.98; N -4.10 5.44 3.39; N -1.62 -3.79 6.42; N -4.12 0.50 6.42; N 7.31 -0.98 2.06; N 2.63 -3.40 6.39; N -1.62 4.02 6.39; Si -0.81 0.11 7.85; Si 3.16 5.26 4.98; N -6.13 -0.93 4.94; N -4.11 -2.37 6.36; Si 4.41 1.72 6.37; Ru -6.81 3.88 -1.94; N -1.84 -1.33 7.82; Si 1.61 -4.85 6.38; Ru 6.72 -2.39 -4.06; N 2.64 4.41 6.42; N 2.41 -0.95 7.80; N -1.86 1.53 7.86; Ru 5.37 -4.73 -4.06; N 5.15 0.11 6.42; Si -5.15 -0.94 6.38; Ru -5.47 4.66 -4.07; Ru -6.82 2.32 -4.09; Ru -0.05 -0.01 -8.30; Ru 4.01 3.87 -6.23; Ru 5.35 1.54 -6.25; N 0.62 2.98 7.81; Ru -4.11 3.86 -6.22; Ru 1.28 -5.50 -6.22; N -6.51 3.95 3.55; Ru -1.41 -5.50 -6.22; Ru -5.47 1.53 -6.23; Si -1.14 3.15 7.83; Si 5.96 -3.80 4.98; N 6.99 -3.75 3.57; N 4.91 -5.22 4.96; Si -7.51 3.89 2.15; Si -3.61 1.34 7.87; Ru -2.71 -0.01 -8.35; Ru 5.34 -3.15 -6.22; Ru 2.64 -0.07 -8.40; Ru 1.26 2.34 -8.40; Ru -1.40 -2.35 -8.38; Si 3.15 -2.56 7.83; Ru 1.28 -2.39 -8.40; Si -2.35 5.63 6.38; Ru -1.38 2.33 -8.42; Si -4.82 3.82 6.38; Ru 8.05 -3.19 -1.89; Ru 6.72 -5.54 -1.90; Ru 6.70 -0.81 -6.25; Ru 4.00 -5.48 -6.22; N 0.62 -4.82 7.82; Si -1.14 -4.65 7.87; N 0.17 0.10 9.30; N -4.11 5.44 6.37; N -4.35 2.95 7.82; Ru 8.14 -4.78 0.20; Si 1.93 -0.08 9.24; Ru -8.25 4.77 0.06; N 4.91 -2.37 7.87; N 4.92 2.57 7.81; Ru -4.11 -2.37 -8.34; Ru -0.08 -4.70 -8.37; Ru -4.11 2.29 -8.37; Ru 3.97 -2.36 -8.42; Ru -0.07 4.67 -8.39; Ru 4.04 2.33 -8.40; Si 5.62 -0.75 7.86; N 2.65 1.53 9.26; Si -2.35 -2.18 9.26; Si 1.61 2.96 9.24; Ru 5.33 -0.04 -8.31; Ru 2.63 -4.69 -8.29; Ru 2.67 4.64 -8.31; Si -7.56 4.00 4.96; Ru -2.73 4.66 -8.29; Si 3.15 5.25 7.86; N -6.14 -0.92 7.82; Ru -2.77 -4.77 -8.35; N -6.58 3.99 6.40; Ru -5.49 -0.03 -8.38; Ru -6.84 3.86 -6.23; Ru 8.05 -4.71 -4.06; N -1.63 -3.79 9.31; N -4.12 0.49 9.31; N 6.94 -3.81 6.42; Si 8.74 -3.97 3.46; N 2.65 -3.41 9.26; N -1.63 4.00 9.26; Ru -8.16 4.67 -4.09; N -8.61 5.29 2.20; Si 4.40 1.72 9.24; N -4.11 -2.37 9.28; Ru 1.22 -0.87 -10.45; Si 1.61 -4.84 9.25; Si 5.95 -3.80 7.87; N 4.92 -5.24 7.82; N 2.64 4.39 9.31; N 5.13 0.11 9.31; Si -5.16 -0.94 9.26; Ru -0.05 1.50 -10.54; Ru -1.41 -0.83 -10.52; Ru 8.04 -3.16 -6.23; Ru 6.70 -5.49 -6.23; N 9.27 -4.88 2.06; Ru 2.65 1.53 -10.37; Si -0.80 0.12 10.79; Ru -2.74 1.53 -10.42; N -1.84 -1.28 10.66; Ru 6.66 -2.34 -8.35; Ru -5.47 4.63 -8.29; N 2.46 -0.96 10.65; Ru -0.15 -3.21 -10.50; Ru 5.37 -4.70 -8.37; Ru -6.80 2.31 -8.39; N 0.58 2.94 10.65; Ru 9.41 -5.48 -1.99; Si -2.35 5.62 9.25; Si -4.84 3.82 9.25; N -1.88 1.51 10.85; Ru -4.04 -0.80 -10.33; Ru -2.79 -3.23 -10.33; Si -1.17 3.13 10.72; Ru 1.28 3.97 -10.45; Ru 2.64 -3.17 -10.48; Ru -1.42 3.89 -10.48; Ru 4.03 -0.79 -10.54; N -8.60 5.44 4.95; Si -3.64 1.33 10.80; Si 3.18 -2.57 10.72; N 9.19 -4.84 4.94; Si 8.70 -3.98 6.38; N -4.11 5.44 9.28; Si -7.58 4.01 7.83; N 0.59 -4.84 10.66; Ru -4.09 3.83 -10.32; Ru 1.25 -5.49 -10.32; Si -1.14 -4.63 10.80; N -4.32 2.94 10.66; Ru -1.42 -5.51 -10.42; Ru 5.44 1.50 -10.45; Ru -5.37 1.48 -10.50; Ru 3.97 3.89 -10.54; N 4.90 2.62 10.65; N -6.60 4.01 9.26; Ru 5.34 -3.13 -10.42; N 4.93 -2.38 10.85; Si 5.59 -0.75 10.79; N 6.94 -3.81 9.31; N 0.24 0.15 12.22; Si 2.01 -0.12 12.07; Ru 4.03 -5.46 -10.32; N -6.20 -0.95 10.66; Si 3.15 5.22 10.79; N 2.65 1.53 12.03; Ru 6.72 -0.80 -10.52; Si -2.29 -2.07 12.12; Si 1.54 2.91 12.07; Ru 9.40 -5.50 -6.24; Ru 8.07 -4.73 -8.38; Ru -8.17 4.62 -8.42; N 2.61 -3.44 12.05; N -1.64 4.05 12.05; N -1.48 -3.64 12.21; N 4.92 -5.21 10.66; N -8.62 5.44 7.87; Si 5.97 -3.81 10.80; N -4.11 -2.37 12.06; N -4.32 0.54 12.21; Si 4.40 1.80 12.07; N 9.18 -4.85 7.82; Ru -6.80 3.87 -10.48; Si 1.61 -4.81 12.06; N 5.05 0.14 12.22; N 2.66 4.31 12.22; Si -5.28 -0.94 12.12; Si 8.70 -3.99 9.26; Ru 8.01 -3.09 -10.33; Si -2.32 5.60 12.06; Si -4.86 3.80 12.06; Ru 6.70 -5.39 -10.50; Si -7.58 4.04 10.72; N -4.11 5.44 12.06; N -6.55 3.99 12.05; N 6.99 -4.01 12.21; N -8.63 5.46 10.85; N 9.22 -4.89 10.66; Ru 9.40 -5.48 -10.52; Si 8.75 -4.10 12.12"}, "run_times": ["relaxations with the learned potential PET-MAD, which propose the guest's sites, 3 runs (96 to 318 atoms): 163 to 455 s each on 16 vCPUs (AMD EPYC, Intel Xeon).", "r²SCAN relaxation, 3 runs (96 to 97 atoms): 80 to 1,256 s each on 8 vCPUs (AMD EPYC, Intel Xeon).", "r²SCAN single point, with a search for lower electronic states, in the DFT code (96 atoms): 664 s on 8 vCPUs (AMD EPYC).", "r²SCAN single point, with a search for lower electronic states, in the DFT code (96 atoms): 746 s on 16 vCPUs (Intel Xeon).", "PBEsol stresses of the perfect crystal, for its lattice, in the DFT code (2 atoms): 13 s on 16 vCPUs (AMD EPYC).", "PBEsol single point, with a search for lower electronic states, in the DFT code, 2 runs (96 atoms): 578 to 642 s each on 8 vCPUs (AMD EPYC).", "RPBE stresses of the perfect crystal, for its lattice, in the DFT code (2 atoms): 13 s on 16 vCPUs (AMD EPYC).", "RPBE single point, with a search for lower electronic states, in the DFT code, 2 runs (96 atoms): 513 to 588 s each on 8 vCPUs (AMD EPYC).", "r²SCAN relaxation, 2 runs (318 atoms): 439 to 860 s each on 16 vCPUs (Intel Xeon).", "r²SCAN relaxation, 7 runs (318 atoms): 493 to 1,645 s each on 32 vCPUs (AMD EPYC, Intel Xeon).", "r²SCAN single point, with a search for lower electronic states, in the DFT code, 2 runs (318 atoms): 98 to 161 s each on one H200.", "r²SCAN single point, with a search for lower electronic states, in the DFT code, 8 runs (318 to 319 atoms): 81 to 153 s each on one H100.", "PBEsol single point, with a search for lower electronic states, in the DFT code, 3 runs (318 to 319 atoms): 64 to 129 s each on one H100.", "PBEsol single point, with a search for lower electronic states, in the DFT code, 2 runs (318 atoms): 62 to 79 s each on one H200.", "RPBE single point, with a search for lower electronic states, in the DFT code, 3 runs (318 to 319 atoms): 58 to 132 s each on one H100.", "RPBE single point, with a search for lower electronic states, in the DFT code, 2 runs (318 atoms): 68 to 84 s each on one H200.", "r²SCAN relaxation (318 atoms): 30 s on one H200.", "r²SCAN relaxation, 5 runs (318 to 319 atoms): 24 to 135 s each on one H100."]}